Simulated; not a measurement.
{"formula": "ZnIn2Te2S2", "space_group": "P1", "property": "infrared spectrum", "method": {"name": "r²SCAN+rVV10, from the harmonic vibrations at Γ and the Born charges, with the response to a field in r²SCAN", "program": "dft", "known_error": "In our tests of r²SCAN on 200 measured infrared and Raman lines of 41 crystals, half of the frequencies were within 1.6% and nine in ten within 7%, soft ones worst, but no intensity was compared with a measurement."}, "notes": ["By symmetry, the optical modes are 18A, seen in both Raman and infrared spectra.", "Only a few kinds of bond are examined in naming a mode's motion, so it may also stretch others.", "The lines are at their harmonic, transverse frequencies. Stability away from Γ wasn't calculated. Intensities are areas, averaged over directions and for a mole of the formula as it's written. A relative one has the largest as 100. Only the main shares of the kinetic energy are given.", "The values leave out spin–orbit coupling.", "The remaining notes are on the crystal's structure and ground state.", "The gap in r²SCAN+rVV10 is typically 20 to 30% too narrow, by our tests."], "caution": "Some of these results are doubtful; see the notes after them.", "structure": {"cell": {"a": 5.654, "b": 5.936, "c": 7.127, "alpha": 67.29, "beta": 66.62, "gamma": 89.88}, "sites": [["Zn", "1a", 0, 0, 0], ["In", "1a", 0.2737, 0.7733, 0.5093], ["In", "1a", 0.4928, 0.5381, 0.0169], ["Te", "1a", 0.063, 0.1518, 0.2833], ["Te", "1a", 0.8631, 0.3711, 0.7302], ["S", "1a", 0.3731, 0.9038, 0.7688], ["S", "1a", 0.6528, 0.6617, 0.2485]], "relaxed_in": "r²SCAN+rVV10", "starting_structure": "a calculated one from the Open Quantum Materials Database"}, "values": {"infrared_active_lines": 18, "strongest_line_cm-1": 285, "its_intensity_km_per_mol": 473, "total_intensity_km_per_mol": 1857, "highest_polar_longitudinal_frequency_cm-1": 327, "lines": [{"frequency_cm-1": 62, "symmetry": "A", "relative_intensity": 0, "raman_active": true, "kinetic_energy": "Te 49%, In 39%"}, {"frequency_cm-1": 64, "symmetry": "A", "relative_intensity": 0, "raman_active": true, "kinetic_energy": "In 46%, Te 38%"}, {"frequency_cm-1": 74, "symmetry": "A", "relative_intensity": 0, "raman_active": true, "kinetic_energy": "In 49%, Zn 21%, Te 21%"}, {"frequency_cm-1": 83, "symmetry": "A", "relative_intensity": 0, "raman_active": true, "kinetic_energy": "In 36%, Zn 31%, Te 22%"}, {"frequency_cm-1": 86, "symmetry": "A", "relative_intensity": 1, "raman_active": true, "kinetic_energy": "Te 52%, In 24%, Zn 19%"}, {"frequency_cm-1": 111, "symmetry": "A", "relative_intensity": 16, "raman_active": true, "kinetic_energy": "In 48%, S 32%"}, {"frequency_cm-1": 142, "symmetry": "A", "relative_intensity": 1, "raman_active": true, "kinetic_energy": "Te 37%, S 29%, Zn 20%"}, {"frequency_cm-1": 156, "symmetry": "A", "relative_intensity": 18, "raman_active": true, "kinetic_energy": "Te 60%, In 18%, Zn 18%"}, {"frequency_cm-1": 164, "symmetry": "A", "relative_intensity": 2, "raman_active": true, "kinetic_energy": "Te 63%, In 30%"}, {"frequency_cm-1": 167, "symmetry": "A", "relative_intensity": 22, "raman_active": true, "kinetic_energy": "Te 48%, In 48%"}, {"frequency_cm-1": 170, "symmetry": "A", "relative_intensity": 25, "raman_active": true, "kinetic_energy": "Zn 54%, Te 39%"}, {"frequency_cm-1": 178, "symmetry": "A", "relative_intensity": 12, "raman_active": true, "kinetic_energy": "In 54%, Te 35%"}, {"frequency_cm-1": 211, "symmetry": "A", "relative_intensity": 12, "raman_active": true, "kinetic_energy": "S 59%, In 22%, Zn 17%"}, {"frequency_cm-1": 234, "symmetry": "A", "relative_intensity": 26, "raman_active": true, "kinetic_energy": "S 53%, Zn 25%, In 22%"}, {"frequency_cm-1": 285, "symmetry": "A", "relative_intensity": 100, "raman_active": true, "kinetic_energy": "S 86%", "motion": "stretches In–S and Zn–S"}, {"frequency_cm-1": 293, "symmetry": "A", "relative_intensity": 80, "raman_active": true, "kinetic_energy": "S 85%", "motion": "stretches In–S and Zn–S"}, {"frequency_cm-1": 299, "symmetry": "A", "relative_intensity": 62, "raman_active": true, "kinetic_energy": "S 87%", "motion": "stretches In–S"}, {"frequency_cm-1": 305, "symmetry": "A", "relative_intensity": 12, "raman_active": true, "kinetic_energy": "S 89%", "motion": "stretches In–S"}]}, "ground_state": {"method": "r²SCAN+rVV10", "program": "dft", "energy_above_hull_meV_per_atom": 46, "magnetic_order": "none"}, "notes_on_the_results": {"notes": ["The second strongest line, at 293 cm⁻¹, is 80% as strong as the strongest, so a small error could make them change places.", "The Born charges, as means over directions and each element's atoms, are 2.08 for Zn, 2.84 for In, −1.49 for Te and −2.39 for S. A line's dipole needn't follow from the mean Born charges, since their principal values run from −2.03 to −0.50 for Te and from −3.03 to −1.44 for S."]}, "run_times": {"this_property": ["r²SCAN+rVV10 finite-difference Γ-point phonons with their ground state (7 atoms, 150 k-points): 4.3 min on 16 vCPUs (Intel Xeon).", "r²SCAN DFPT permittivity and Born charges with their ground state (7 atoms, 150 k-points, 378-point k-mesh for the density and further k-points of its own for the field's response): 1.9 min on 16 vCPUs (AMD EPYC).", "Together these used 98 vCPU-minutes."]}}